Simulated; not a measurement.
{"formula": "PrTaO4", "space_group": "P2_1/c", "property": "orbital make-up of the electronic states", "method": {"name": "r²SCAN, with Löwdin's projections of the states", "program": "our DFT code", "known_error": "In our tests on 61 crystals, our DFT code and VASP agreed within 0.05 eV on a centre and 1 point on a share nine times in ten, but another choice of orbitals often changes a share by 10 to 60% of itself, and typically moves a centre by 0.1 eV, or by 0.3 for an early metal's d and 0.7 for a metal's p."}, "notes": ["Our DFT code projects the states on free atoms' orbitals, made orthogonal by Löwdin's method, and our own script averages over energy, so counts and shares are approximate.", "A shell's centre is the mean energy of the middle 80% of its filled states, over all its element's atoms, and its marks are the means around their 10% and 90% points. Its count includes its share of the bonds, so a formally empty shell has one too.", "What a shell has below the lowest energy that is counted, as in the 2s bands of N, O and F, is left out, so its count can be short.", "Energies are from the valence-band top, and states are counted down to −12 eV. A shell may have gaps between its marks, so its centre is a mean and needn't be a level. Weight in a distant band can pull a mark far out, and the centre too.", "The shares of the highest filled and the lowest empty state are means over any states that are degenerate with them. Those within 0.3 eV can differ, since a flatter band nearby can outweigh that state.", "The rest of the states lies in shells that aren't named, such as most elements' outer s, or in no orbital, as between the atoms. Most metals' empty p shells aren't projected on, so their neighbours' counts and shares take in part of that weight.", "The d shell of Pr is wide enough to take in part of the neighbours' states, so its weight in the filled states can be too high.", "These states are calculated without spin–orbit coupling, which would split Ta 5d.", "The remaining notes are on the crystal's structure and ground state.", "A real form can lie above another if it is made at high pressure or temperature. DFT can also misrank two forms, as r²SCAN puts rutile above anatase, and hcp Co above bcc.", "Pr is calculated as trivalent, with its 4f electrons held in the core, so their moment and levels are left out. Its PAW file is pslibrary's, regenerated with an added f projector that was set by agreement with VASP.", "Pr's filled 4f level can really lie above the anions' bands, and narrow the gap greatly.", "The gap in r²SCAN is usually too narrow, unless a real 4f level lies inside it.", "The ground state's values with spin–orbit coupling are our DFT code's without it, plus the changes that VASP finds in r²SCAN, since our DFT code can't add it with our PAW files that hold 4f electrons in the core."], "caution": "The crystal's structure or ground state is in some doubt; see the notes after the results.", "structure": {"cell": {"a": 7.638, "b": 5.536, "c": 7.766, "beta": 100.51}, "sites": [["Pr", "4e", 0.1544, 0.2236, 0.4008], ["Ta", "4e", 0.334, 0.7324, 0.195], ["O", "4e", 0.1176, 0.5161, 0.17], ["O", "4e", 0.1684, 0.5107, 0.6321], ["O", "4e", 0.3336, 0.6562, 0.9457], ["O", "4e", 0.443, 0.0896, 0.7946]], "relaxed_in": "r²SCAN", "starting_structure": "a calculated one from the Materials Project"}, "values": {"filled_shells": {"Pr 5d": {"electrons_per_atom": 1.1, "centre_eV": -2.41, "lower_mark_eV": -4.0, "upper_mark_eV": -0.7}, "Ta 5d": {"electrons_per_atom": 2.3, "centre_eV": -3.41, "lower_mark_eV": -4.5, "upper_mark_eV": -1.7}, "O 2p": {"electrons_per_atom": 4.9, "centre_eV": -1.89, "lower_mark_eV": -4.1, "upper_mark_eV": -0.3}}, "shares_within_0.3_eV_of_the_valence_band_top_percent": {"O 2p": 95, "Pr 5d": 2, "Ta 5d": 1, "the rest": 2}, "shares_within_0.3_eV_of_the_conduction_band_bottom_percent": {"Ta 5d": 80, "O 2p": 11, "Pr 5d": 6, "the rest": 2}, "shares_of_the_highest_filled_state_percent": {"O 2p": 95, "Pr 5d": 1, "Ta 5d": 1, "the rest": 2}, "shares_of_the_lowest_empty_state_percent": {"Ta 5d": 83, "O 2p": 9, "Pr 5d": 6, "the rest": 2}}, "ground_state": {"method": "r²SCAN", "program": "our DFT code", "energy_above_hull_meV_per_atom": 14, "magnetic_order_without_4f_moments": "none"}, "notes_on_the_results": {"notes": ["The remaining notes are on the crystal's structure and ground state.", "The crystal lies 14 meV per atom above another structure of this formula, one built by analogy with a form of NdTaO₄, in space group P2/c."]}, "run_times": {"this_property": ["Our DFT code, r²SCAN single point with density of states (24 atoms, 80 k-points, 640-point k-mesh for the density of states): 56 s on 16 vCPUs (AMD EPYC)."]}}